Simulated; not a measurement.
{"formula": "V3W3Cr2", "space_group": "Immm", "property": "a calculation that gave no result", "of": {"calculation": "a search for hops in a learned potential", "settings": {"ion": "V", "by": "vacancy"}}, "method": {"name": "a search for hops in a learned potential, for the crystal as relaxed in r²SCAN", "program": "UPET 0.3.1, and the DFT code"}, "notes": ["The remaining notes are on the crystal's structure and ground state.", "r²SCAN puts the magnetic metals Cr, Fe and Co too low in energy beside many of their compounds, so one that has been made can seem unstable, most of all where that element is among its competing phases."], "caution": "The crystal's structure or ground state is in some doubt; see the notes after the results.", "structure": {"cell": {"a": 4.242, "b": 4.297, "c": 12.145}, "sites": [["V", "2a", 0, 0, 0], ["V", "4j", 0.5, 0, 0.3718], ["W", "2c", 0.5, 0.5, 0], ["W", "4j", 0.5, 0, 0.1299], ["Cr", "4i", 0, 0, 0.2491]], "relaxed_in": "r²SCAN", "starting_structure": "a calculated one from the Alexandria database"}, "ground_state": {"method": "r²SCAN", "program": "dft", "energy_above_hull_meV_per_atom": 65, "magnetic_order": "antiferromagnetic", "kind_of_order_is_decided_in_this_method": false}, "notes_on_the_results": {"notes": ["No barrier is given for V by vacancies, since the search in the learned potential failed to reach the saddle of a hop that may decide the barrier. So DFT had no sound path to calculate. The search ran in the learned potential PET-OMat, in a supercell of 64 atoms that repeats every 8.6 Å, with the crystal's lattice held. The vacancy and its saddles were then relaxed again in a cell of 256 atoms (15.4 Å), whose energies are given. The vacancy is lowest at V1. It is 0.48 eV higher at V2. Energies are counted from the vacancy's lowest form. The vacancy's lowest hops are one from V1 to V2, of 2.65 Å in the bc plane, with its saddle at 1.44 eV; one from V2 to V2, of 3.11 Å along c, at 4.45 eV; one from V1 to V2, of 5.00 Å, at 7.69 eV; one from V2 to V2, of 6.04 Å along ⟨110⟩, at 7.85 eV; one from V1 to V1, of 6.04 Å along ⟨110⟩, at 9.88 eV in the smaller cell. A saddle that is given only for the smaller cell couldn't be followed into the larger. Of 12 candidate hops, 5 were followed to a saddle. As the potential relaxes them, without DFT, the hops that it followed to a saddle cross the crystal along b at 1.44 eV, which is at best an upper limit. That figure doesn't count as a value. Halfway along, and roughly relaxed by the potential in the smaller cell, one hop whose saddle wasn't reached lies at 0.47 eV. The search broke down there, so that is no result. Its band had its highest image at 9.96 eV when given up, which is no result either. Every barrier, place, length and energy here, but the perfect crystal's, comes from structures that the learned potential relaxed and DFT didn't. Fixed settings of the search for hops, unless a run says otherwise: BFGS relaxes the defect's forms to 0.015 eV/Å or for 150 steps, whichever comes first. Each hop is first relaxed halfway along, in up to 5 of the roomiest ways past the atoms in between. Only hops that may bear on a barrier, and a few more, get a band, by one of those ways. Another way gets one only if its middle lies below that band's top, so a lower way can be missed. A band starts with 5 to 9 images between its ends, and has springs of 1 eV/Å² and the improved tangent. FIRE moves it to 0.3 eV/Å or for 25 steps, and then, with its top image climbing and looser limits for the others, to 0.04 eV/Å or for 80 steps. A band that passes a resting place is split there. A top image that hasn't settled is then moved on its own, by BFGS. A hop is given up if its ends relax to other places, if over 0.12 eV/Å is left on its top image, or if an atom jumps over 2.2 Å between images. In a larger cell BFGS relaxes each form and saddle to 0.01 eV/Å or for 110 steps, with a saddle kept from moving along its unstable mode, or along its band if none is found. It counts as lost there if its fastest atom's distance to one of its 4 nearest neighbours changes by over 0.3 Å. Any band still running 120 minutes into the search is stopped, and so is any relaxation at 180 minutes. Fixed settings of the denser bands in PET-OMat: up to 12 hops that still have no saddle, and may decide the easiest path or the barrier that was asked for, get such bands from two starts, and keep the lower. Those have 7 to 35 images between their ends, whatever number the run has set, and springs of 5 eV/Å². FIRE moves them whole for up to 250 steps, and only then do their top images climb, by BFGS. They are given up 220 minutes into the search, and in this potential the search's other two limits on time are 180 minutes longer than usual. Within one search, any second potential only recalculates the energies, with no atom moved, and its figures aren't given here.", "The remaining notes are on the crystal's structure and ground state.", "The magnetic order is undecided, since the lowest states are too close to rank with confidence. DFT often gives a metal weak moments that the real one lacks, so this one's may not be real."]}, "run_times": {"this_calculation": ["The learned potential PET-OMat, relaxations and nudged elastic bands for a vacancy's hops, then single points of the smaller cell in MACE-MPA-0 (63 atoms, at least 5 paths, minima and saddles relaxed again with 255 atoms): 4.0 h on 16 vCPUs (AMD EPYC)."]}}